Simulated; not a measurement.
{"formula": "Ca2Au3ZnGa4", "space_group": "P-4m2", "property": "orbital make-up of the electronic states", "method": {"name": "r²SCAN, with Löwdin's projections of the states", "program": "our DFT code", "known_error": "In our tests on 61 crystals, our DFT code and VASP agreed within 0.05 eV on a centre and 1 point on a share nine times in ten, but another choice of orbitals often changes a share by 10 to 60% of itself, and typically moves a centre by 0.1 eV, or by 0.3 for an early metal's d and 0.7 for a metal's p."}, "notes": ["Our DFT code projects the states on free atoms' orbitals, made orthogonal by Löwdin's method, and our own script averages over energy, so counts and shares are approximate.", "A shell's centre is the mean energy of the middle 80% of its filled states, over all its element's atoms, and its marks are the means around their 10% and 90% points. Its count includes its share of the bonds, so a formally empty shell has one too.", "In our tests against measurement (in arXiv:1505.05245 and arXiv:2007.11150), r²SCAN put the d states of Zn and Cd 1.6 to 3.2 eV too high.", "Energies are from the Fermi level, and states are counted down to −12 eV, or −17 for Zn 3d, Ga 4s and Ga 4p. A shell may have gaps between its marks, so its centre is a mean and needn't be a level. Weight in a distant band can pull a mark far out, and the centre too.", "Densities of states are of both spins, and are converged to about 5%, except beside narrow peaks and in dips. Those at the Fermi level are averaged over about 0.1 eV, so beside a steep edge they take in its tail.", "The rest of the states lies in shells that aren't named, such as most elements' outer s, or in no orbital, as between the atoms. Most metals' empty p shells aren't projected on, so their neighbours' counts and shares take in part of that weight.", "The empty d shell of Ca is projected on for the shares, and not for the counts.", "The d shell of Ca is wide enough to take in part of the neighbours' states, so its weight at the Fermi level can be too high.", "These states are calculated without spin–orbit coupling, which would split Au 5d."], "values": {"filled_shells": {"Au 5d": {"electrons_per_atom": 9.6, "centre_eV": -5.26, "lower_mark_eV": -6.3, "upper_mark_eV": -4.0}, "Zn 3d": {"electrons_per_atom": 10.0, "centre_eV": -7.49, "lower_mark_eV": -7.9, "upper_mark_eV": -7.0}, "Ga 4s": {"electrons_per_atom": 1.4, "centre_eV": -6.47, "lower_mark_eV": -9.4, "upper_mark_eV": -1.6}, "Ga 4p": {"electrons_per_atom": 2.7, "centre_eV": -3.04, "lower_mark_eV": -7.1, "upper_mark_eV": -0.4}}, "states_at_the_fermi_level_per_eV_per_atom": 0.4, "mean_states_per_eV_per_atom_in_ranges_from_the_fermi_level": {"−1.5 to 0 eV": 0.4, "−0.3 to 0 eV": 0.43, "0 to 0.3 eV": 0.38, "0 to 1.5 eV": 0.32}, "shares_at_the_fermi_level_percent": {"Ga 4p": 54, "Ca 3d": 20, "Au 5d": 8, "Ga 4s": 6, "the rest": 12}, "states_at_the_fermi_level_per_eV_per_atom_of_its_element": {"Ca 3d": 0.4, "Au 5d": 0.11, "Zn 3d": 0.015, "Ga 4s": 0.057, "Ga 4p": 0.54}}, "structure": {"cell": {"a": 4.256, "c": 10.966}, "sites": [["Ca", "2g", 0, 0.5, 0.2463], ["Au", "1a", 0, 0, 0], ["Au", "2g", 0, 0.5, 0.6375], ["Zn", "1b", 0.5, 0.5, 0], ["Ga", "1c", 0.5, 0.5, 0.5], ["Ga", "1d", 0, 0, 0.5], ["Ga", "2g", 0, 0.5, 0.8671]], "relaxed_in": "r²SCAN", "starting_structure": "a calculated one from the Alexandria database"}, "ground_state": {"method": "r²SCAN", "program": "our DFT code", "energy_above_hull_meV_per_atom": 8, "magnetic_order": "none"}, "notes_on_the_results": {"notes": ["Within 1.5 eV of the Fermi level the density of states, per eV and atom and averaged over about 0.1 eV, is highest (0.45) at −0.70 eV. Within 1.5 eV of the Fermi level it is lowest (0.26) at +1.30 eV."]}, "run_times": {"this_property": ["Our DFT code, r²SCAN single point with density of states, 2 runs (10 atoms, 256 k-points, 1,536-point k-mesh for the density of states): 32 to 36 s each on 16 vCPUs (AMD EPYC).", "Of these, the runs added for the analysis of the shells (methods run: r²SCAN) used 9.6 vCPU-minutes.", "Of these, the runs added for the analysis of the Fermi level (methods run: r²SCAN) used 8.5 vCPU-minutes.", "A calculation may also rest on runs that weren't added for it."]}}